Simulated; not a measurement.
{"formula": "Hg2ZnS3", "space_group": "P3m1", "property": "Seebeck coefficient against doping and temperature", "of": {"carriers": "holes"}, "method": {"name": "Boltzmann equation at a constant relaxation time, on HSE06's bands with spin–orbit coupling, as our own script fitted them to its levels and r²SCAN's", "program": "The DFT code and BoltzTraP2 26.3.1", "known_error": "In our tests on 16 doped crystals with gaps under 1 eV in r²SCAN, it missed 66 measured coefficients by 20 μV/K in the median, and nine in ten by under 70. Our checks add no k-points between the lines that a note describes, so a value can occasionally be off by several times what they show, above all where many bands cross near an edge, as in a supercell."}, "notes": ["Each mass is that of one parabolic band with as many holes and the same conductivity or Seebeck coefficient.", "The values without an axis are for grains of all orientations side by side.", "While one sign of carrier conducts, the coefficient depends on how the relaxation time changes with energy, and not on its length. The second set of values has scattering in proportion to the density of states, which in doped crystals missed measurements by more, nearly always falling short, and sometimes had the wrong sign.", "The highest power factor is sought among the dopings of 10¹⁷ to 10²¹ per cm³ that give the coefficient the carriers' own sign, and leave the Fermi level within 0.5 eV of the gap.", "Doping only moves the Fermi level in the static crystal's bands, which is crude at 10²¹ per cm³. Phonon drag and polarons are left out, and whether the crystal can be so doped or so heated isn't calculated."], "caution": "Some of these results are doubtful; see the notes after them.", "structure": {"cell": {"a": 4.041, "c": 10.07}, "sites": [["Hg", "1a", 0, 0, 0], ["Hg", "1b", "1/3", "2/3", 0.3522], ["Zn", "1c", "2/3", "1/3", 0.67], ["S", "1a", 0, 0, 0.2503], ["S", "1b", "1/3", "2/3", 0.6041], ["S", "1c", "2/3", "1/3", 0.9]], "relaxed_in": "r²SCAN", "starting_structure": "a calculated one from the Alexandria database"}, "values": {"net_doping_per_cm3": [1e+18, 1e+19, 1e+20, 1e+21], "seebeck_coefficient_microvolt_per_K": {"300 K": [550, 352, 166, 38], "600 K": [634, 436, 242, 79], "900 K": [619, 485, 290, 117]}, "seebeck_coefficient_with_scattering_by_density_of_states_microvolt_per_K": {"300 K": [506, 309, 125, 26], "600 K": [589, 394, 203, 53], "900 K": [-302, 414, 249, 80]}, "seebeck_coefficient_by_axis_microvolt_per_K": {"a": {"300 K": [551, 354, 168, 38], "600 K": [636, 438, 244, 76], "900 K": [636, 485, 289, 112]}, "c": {"300 K": [539, 341, 148, 43], "600 K": [617, 419, 226, 108], "900 K": [477, 489, 299, 160]}}, "conductivity_over_relaxation_time_1e18_per_ohm_m_s": {"300 K": [0.036, 0.36, 3.4, 26], "600 K": [0.031, 0.31, 3.0, 25], "900 K": [0.03, 0.28, 2.8, 24]}, "conductivity_over_relaxation_time_by_axis_1e18_per_ohm_m_s": {"a": {"300 K": [0.048, 0.48, 4.6, 36], "600 K": [0.042, 0.42, 4.1, 34], "900 K": [0.04, 0.38, 3.8, 32]}, "c": {"300 K": [0.012, 0.12, 1.1, 5.3], "600 K": [0.009, 0.09, 0.84, 6.0], "900 K": [0.0092, 0.078, 0.76, 6.9]}}, "undoped_seebeck_coefficient_microvolt_per_K": {"600 K": -591, "900 K": -394}, "undoped_seebeck_coefficient_with_scattering_by_density_of_states_microvolt_per_K": {"600 K": -778, "900 K": -508}, "undoped_seebeck_coefficient_by_axis_microvolt_per_K": {"a": {"600 K": -514, "900 K": -336}, "c": {"600 K": -766, "900 K": -525}}, "undoped_conductivity_over_relaxation_time_1e18_per_ohm_m_s": {"600 K": 0.00047, "900 K": 0.018}, "undoped_conductivity_over_relaxation_time_by_axis_1e18_per_ohm_m_s": {"a": {"600 K": 0.00049, "900 K": 0.019}, "c": {"600 K": 0.00043, "900 K": 0.017}}, "undoped_carriers_of_each_sign_per_cm3": {"600 K": 1900000000000000.0, "900 K": 8.1e+16}, "fermi_level_below_the_valence_band_top_eV": {"300 K": [-0.1, -0.04, 0.03, 0.21], "600 K": [-0.26, -0.14, -0.01, 0.2], "900 K": [-0.44, -0.26, -0.08, 0.18]}, "conductivity_mass_in_electron_masses": {"300 K": [0.78, 0.79, 0.82, 1.1], "600 K": [0.9, 0.91, 0.93, 1.1], "900 K": [1.0, 1.0, 1.0, 1.2]}, "seebeck_mass_in_electron_masses": {"300 K": [1.5, 1.5, 1.5, 1.3], "600 K": [1.5, 1.5, 1.5, 1.4], "900 K": [1.5, 1.5, 1.5, 1.5]}, "highest_power_factor_over_relaxation_time_1e10_W_per_m_K2_s": {"300 K": 9.5, "600 K": 21, "900 K": 34}, "doping_at_that_power_factor_per_cm3": {"300 K": 1e+20, "600 K": 3e+20, "900 K": 5e+20}, "seebeck_coefficient_at_that_power_factor_microvolt_per_K": {"300 K": 152, "600 K": 161, "900 K": 157}, "gap_of_these_bands_eV": 0.97}, "ground_state": {"method": "r²SCAN", "program": "dft", "energy_above_hull_meV_per_atom": 55, "magnetic_order": "none"}, "notes_on_the_results": {"notes": ["The bands are r²SCAN's, corrected by a fit to HSE06's own levels at 44 k-points. Near the edges the fit misses a point that is left out of it by about 6 meV, on average.", "The bands have a gap of 0.97 eV, against a gap of 0.35 eV in r²SCAN with spin–orbit coupling.", "Within 0.3 eV of their top, the valence bands have maxima at Γ (one valley, shared by 2 bands) and at Γ (one valley, 0.28 eV lower).", "The sums count the calculated bands' states within 1.2 eV of the band edges, with BoltzTraP2's limit on the Fermi function's argument (fd._FD_XMAX) set to 60. For the second set, our script finds the mean squared velocity at each energy in bins of 0.005 meV, on up to eight randomly shifted k-meshes.", "BoltzTraP2 interpolated the bands from 405 k-points that symmetry leaves distinct, and misses further points near the edges by about 1 meV. The crystal's lattice planes lie up to 10.1 Å apart, so each k-point near a band edge was put on a line of 12 across the zone, at right angles to those planes. As a check, the sums were repeated with lines of half as many, and with a Fourier series that is smoother from one line to the next, each time with other random shifts. That changes the given tables of Seebeck coefficients and conductivities by 1% or less, with a coefficient's size taken as at least 86 μV/K and at most 500.", "The undoped crystal's own electrons and holes change the coefficient by 10 μV/K or more up to 10¹⁸ per cm³ at 900 K, and the second set's often at heavier doping and lower temperature too. Those values hang on the gap, and on giving electrons and holes the same relaxation time.", "The undoped values hang on the gap, and the coefficient above all on the assumption that electrons and holes have the same relaxation time. At 600 and 900 K they hold only for a perfect crystal, since a real one's defects can outnumber so few carriers. At 300 K so few carriers cross the gap that they aren't given.", "The remaining notes are on the crystal's structure and ground state.", "In r²SCAN, a gap as narrow as this crystal's is often half the real one, or less."]}, "run_times": {"this_property": ["r²SCAN+SOC single point with band energies, 4 runs (6 atoms, 144 k-points): from 7 s (bands at 31 k-points) to 13 s (bands at 70 k-points) on 16 vCPUs, summing to 39 s.", "r²SCAN+SOC single point with band energies, 3 runs (6 atoms, 144 k-points): from 11 s (bands at 6 k-points) to 41 s (bands at 10 k-points) on 4 vCPUs, summing to 69 s.", "Gaussian-process model of a hybrid's correction to the bands, 3 runs: 1 to 2 s each on 4 vCPUs (Intel Xeon), summing to 4 s.", "HSE06+SOC single point with band energies, 2 runs (6 atoms, 50 k-points, light settings): 1.9 min (bands at 19 k-points) and 2.1 min (bands at 15 k-points) on 16 vCPUs (AMD EPYC).", "r²SCAN+SOC single point with band energies, 2 runs (6 atoms, 144 k-points): 34 s (bands at 116 k-points) and 36 s (bands at 117 k-points) on 16 vCPUs (Intel Xeon).", "BoltzTraP2, band interpolation and Boltzmann transport, 3 runs (6 atoms, 12 bands): from 27 s to 36 s (both of those: 405 irreducible k-points) on 4 vCPUs (AMD EPYC), summing to 92 s.", "BoltzTraP2, band interpolation and search for valleys (6 atoms, 12 bands, 178 irreducible k-points): 22 s on 4 vCPUs (AMD EPYC).", "Together these used 1.8 vCPU-hours."]}}